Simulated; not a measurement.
{"formula": "Cu3Co4ZrO12", "space_group": "Immm", "property": "a calculation that gave no result", "of": {"calculation": "magnetocrystalline anisotropy", "settings": {"functional": "r2SCAN", "self-consistent": false}}, "method": {"name": "magnetocrystalline anisotropy, for the crystal as relaxed in r²SCAN+U (U = 3 eV on Cu and 2.3 eV on Co)", "program": "dft"}, "notes": ["The remaining notes are on the crystal's structure and ground state.", "r²SCAN+U can choose the wrong magnetic order, or give one to a crystal that really has none.", "With a U, an order of the d orbitals can distort a crystal far more than it really does."], "caution": "The crystal's structure or ground state is in some doubt; see the notes after the results.", "structure": {"cell": {"a": 7.045, "b": 7.081, "c": 7.131}, "sites": [["Cu", "2a", 0, 0, 0], ["Cu", "2b", 0, 0.5, 0.5], ["Cu", "2c", 0.5, 0.5, 0], ["Co", "8k", 0.25, 0.25, 0.25], ["Zr", "2d", 0.5, 0, 0.5], ["O", "8l", 0, 0.3302, 0.2869], ["O", "8m", 0.2026, 0, 0.3323], ["O", "8n", 0.1732, 0.1989, 0]], "relaxed_in": "r²SCAN+U (U = 3 eV on Cu and 2.3 eV on Co)", "starting_structure": "a calculated one from the Open Quantum Materials Database"}, "ground_state": {"method": "r²SCAN+U", "program": "dft", "energy_above_hull_meV_per_atom": 94, "magnetic_order": "ferromagnetic"}, "notes_on_the_results": {"notes": ["The anisotropy is not settled, since the spins' response to spin–orbit coupling could not be solved.", "The remaining notes are on the crystal's structure and ground state.", "The crystal's relaxation began in space group Im-3 with 20 atoms in the primitive cell, and didn't keep that symmetry.", "The crystal comes out as a metal with its U, which suits insulators: a U favours moments, and an order of charges or orbitals that would open a gap can be missed."]}, "run_times": {"this_calculation": ["r²SCAN single point with force-theorem magnetic anisotropy, stopped by an error (20 atoms, 6×6×6 k-mesh, spin-polarised): 3.0 min on 16 vCPUs (AMD EPYC)."]}}